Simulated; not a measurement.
{"formula": "Na2TmSbSe4", "space_group": "P2/m", "property": "effective masses", "method": {"name": "r²SCAN+rVV10 without spin–orbit coupling or phonons, as the bare bands' conductivity masses, averaged over each edge's carriers at 300 K", "program": "Our DFT code and BoltzTraP2 26.3.1", "known_error": "We have no test with 4f electrons in the core, and in our tests against HSE06 with spin–orbit coupling, r²SCAN's mean masses were 8% off for the electrons of 12 semiconductors and 13% off for the holes of nine, which were mostly too light."}, "notes": ["A carrier's mass is the harmonic mean over directions.", "The distance to the next band is the least at one k-point, among the states within 0.1 eV of the edge.", "Spin–orbit coupling on its heavy atoms can change the masses markedly.", "Real 4f levels, which are left out, can lie within the gap, and then take the place of a band edge.", "Coordinates of k are in the reciprocal axes of the conventional cell.", "The remaining notes are on the crystal's structure and ground state.", "Tm is calculated as trivalent, with its 4f electrons held in the core, so their moment and levels are left out. Its PAW file is pslibrary's, regenerated with an added f projector that was set by agreement with VASP.", "Tm's empty 4f level may really lie below the conduction band, and narrow the gap.", "The gap in r²SCAN+rVV10 is typically 20 to 30% too narrow, by our tests.", "The ground state's values with spin–orbit coupling are our DFT code's without it, plus the changes that VASP finds in r²SCAN, since our DFT code can't add it with our PAW files that hold 4f electrons in the core."], "structure": {"cell": {"a": 7.116, "b": 4.072, "c": 7.259, "beta": 108.83}, "sites": [["Na", "1a", 0, 0, 0], ["Na", "1e", 0.5, 0.5, 0], ["Tm", "1f", 0, 0.5, 0.5], ["Sb", "1g", 0.5, 0, 0.5], ["Se", "2m", 0.2397, 0, 0.7298], ["Se", "2n", 0.2503, 0.5, 0.2665]], "relaxed_in": "r²SCAN+rVV10", "starting_structure": "a calculated one from the Alexandria database"}, "values": {"electron_mass_mₑ": 0.3, "electron_masses_by_direction_mₑ": {"along b": 0.18, "at 2° from a": 0.35, "at 2° from the normal to the ab plane": 0.8}, "electron_density_of_states_mass_mₑ": 0.57, "effective_density_of_conduction_states_at_300_K_per_cm3": 1.1e+19, "conduction_bottom_at": "zone-boundary point k = (0, 0, 0.5)", "distance_to_the_next_conduction_band_eV": 0.83, "hole_mass_mₑ": 0.5, "hole_masses_by_direction_mₑ": {"at 6° from a": 0.23, "along b": 1.0, "at 6° from the normal to the ab plane": 1.2}, "hole_density_of_states_mass_mₑ": 0.73, "effective_density_of_valence_states_at_300_K_per_cm3": 1.6e+19, "valence_top_at": "zone-boundary point k = (0, 0.5, 0)", "distance_to_the_next_valence_band_eV": 0.93}, "ground_state": {"method": "r²SCAN+rVV10", "program": "our DFT code", "energy_above_hull_meV_per_atom": 13, "magnetic_order_without_4f_moments": "none"}, "run_times": {"this_property": ["Our DFT code, r²SCAN+rVV10 single point with band energies (8 atoms, 54 k-points, bands at 78 k-points): 26 s on 4 vCPUs (Intel Xeon).", "Our DFT code, r²SCAN+rVV10 single point with band energies, 4 runs (8 atoms, 54 k-points): from 9 s (bands at 282 k-points) to 15 s (bands at 320 k-points) on 16 vCPUs (Intel Xeon), summing to 46 s.", "BoltzTraP2, band interpolation and Boltzmann transport (8 atoms, 2 bands, 575 irreducible k-points): 3 s on 4 vCPUs (AMD EPYC).", "Together these used 14 vCPU-minutes."]}}